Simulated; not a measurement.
{"formula": "NaSc(HPO4)2", "space_group": "Cc", "property": "surface energy and band edges", "of": {"face": "(0 1 0)", "termination": "HO, with 2 O at 0.34 Å, O at 0.47 Å, H at 0.91 Å, half a plane of P at 1.02 Å, PO at 1.30 Å, O at 1.96 Å and HO at 2.31 Å beneath it as cut"}, "method": {"name": "r²SCAN on a slab, with HSE06 for the band edges that are marked so", "program": "dft", "known_error": "In our tests on ten faces, ionisation energies were on average 0.4 eV off in HSE06 and 0.8 in r²SCAN, and up to 1.1 and 1.7 too low (MgO), and seven faces' affinities 0.3 and 0.4 eV off on average, and up to 0.9 and 1.2; the surface energy is untested."}, "notes": ["The band edges are the crystal's own, and leave out the face's states in the gap.", "The cut isn't flat, but goes round some atoms.", "The cut breaks 5.0 Sc–O (2.08 to 2.09 Å) and 2.5 Na–O (3.00 Å) bonds per nm², besides 10.1 H···O (1.73 to 2.22 Å) hydrogen bonds, for the two new faces together.", "The slab is bare and stoichiometric. A learned potential (PET-OMat) chose its cut and starting positions, from which r²SCAN relaxed it, with its middle held. A reconstruction may have been missed.", "The remaining notes are on the crystal's structure and ground state.", "The gap in r²SCAN is typically 20 to 30% too narrow, by our tests."], "caution": "Some of these results are doubtful; see the notes after them.", "values": {"surface_energy_J_per_m2": 0.63, "ionisation_energy_eV": 7.79, "electron_affinity_eV": 2.2, "ionisation_energy_hse06_eV": 8.66, "electron_affinity_hse06_eV": 1.55, "gap_at_face_eV": 4.74, "filled_surface_states_above_valence_top_eV": 0.84, "tensile_surface_stress_averaged_over_directions_N_per_m": 0.7, "outer_atoms_move_out_from_slab_middle_A": {"H": 0.69, "O": 0.19}}, "structure": {"cell": {"a": 10.41, "b": 16.367, "c": 9.067, "beta": 122.83}, "sites": [["Na", "4a", 0, 0.1726, 0], ["Na", "4a", 0.0625, 0.311, 0.5822], ["Sc", "4a", 0.4321, 0.1118, 0.3296], ["Sc", "4a", 0.4593, 0.3645, 0.8644], ["H", "4a", 0.2472, 0.0615, 0.9674], ["H", "4a", 0.2437, 0.384, 0.1572], ["H", "4a", 0.3259, 0.4915, 0.4528], ["H", "4a", 0.3732, 0.0783, 0.7653], ["P", "4a", 0.1182, 0.0018, 0.7166], ["P", "4a", 0.139, 0.4838, 0.6911], ["P", "4a", 0.2646, 0.2749, 0.0404], ["P", "4a", 0.3352, 0.1904, 0.6165], ["O", "4a", 0.0022, 0.0411, 0.5411], ["O", "4a", 0.0504, 0.0766, 0.2363], ["O", "4a", 0.0979, 0.4543, 0.0461], ["O", "4a", 0.0972, 0.2939, 0.9], ["O", "4a", 0.1462, 0.0663, 0.8612], ["O", "4a", 0.1656, 0.1915, 0.5489], ["O", "4a", 0.2292, 0.4646, 0.3658], ["O", "4a", 0.2449, 0.4163, 0.702], ["O", "4a", 0.2724, 0.0144, 0.2377], ["O", "4a", 0.2815, 0.1898, 0.1179], ["O", "4a", 0.3154, 0.6626, 0.6978], ["O", "4a", 0.3676, 0.2859, 0.9711], ["O", "4a", 0.362, 0.1594, 0.478], ["O", "4a", 0.4089, 0.2739, 0.68], ["O", "4a", 0.4204, 0.1328, 0.7847], ["O", "4a", 0.4959, 0.0559, 0.1678]], "relaxed_in": "r²SCAN", "starting_structure": "a measured one from the Crystallography Open Database", "slab": {"atoms": 168, "thickness_A": 24.6, "surface_cell": {"a": 9.07, "b": 9.39, "gamma": 111.4}}}, "ground_state": {"method": "r²SCAN", "program": "dft", "energy_above_hull_meV_per_atom": 0, "magnetic_order": "none"}, "notes_on_the_results": {"notes": ["Relaxing forms new H–O bonds of 1.02 Å.", "It moves H atoms by up to 3.2 Å, so the values are of a face that has rearranged, and may no longer end as it was cut."]}, "run_times": {"this_property": ["The learned potential PET-OMat, first guess at the structure, which DFT may not use (56 atoms): 75 s on 4 vCPUs (AMD EPYC).", "The learned potential PET-OMat, screening and relaxations of candidate slabs, 6 runs: from 7.0 min (at most 128 atoms, 1 face) to 32 min (at most 200 atoms, 7 faces) on 16 vCPUs (AMD EPYC), summing to 84 min.", "r²SCAN relaxation in a fixed cell, 2 runs (4 k-points, cell with vacuum): 71 s (168 atoms, 8 steps) and 86 s (112 atoms, 11 steps) on 16 vCPUs (AMD EPYC).", "r²SCAN single point, 26 runs: from 16 s (56 atoms, 20 k-points) to 15 min (168 atoms, 30 k-points, cell with vacuum) on 16 vCPUs, summing to 1.8 h.", "r²SCAN single point with band energies, 2 runs: 9 s (56 atoms, 16 k-points, bands at 1 k-point) and 6.7 min (168 atoms, 9 k-points, bands at 14 k-points, cell with vacuum) on 16 vCPUs.", "r²SCAN single point with band energies (56 atoms, 8 k-points, bands at 1 k-point): 36 s on 4 vCPUs (Intel Xeon).", "HSE06 single point with band energies (56 atoms, 8 k-points, bands at 2 k-points): 40 s on 16 vCPUs (AMD EPYC).", "HSE06 single point (112 atoms, 4 k-points, cell with vacuum): 6.0 min on 16 vCPUs (Intel Xeon).", "Together these used 56 vCPU-hours.", "These runs were for 8 cuts of its faces together."]}}